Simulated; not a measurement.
{"title": "The resistivity that dilute Cl adds to Al3Ir", "method": "Plane-wave PAW DFT in our DFT code, at 570 eV with a Fermi–Dirac smearing of 0.1 eV. In a small cell of 64 sites, r²SCAN relaxed each defect from one or more shaken starts with no symmetry, and the lowest end was searched for lower electronic and magnetic states in each functional but LAK, which is run without spin, and only where r²SCAN finds no moment. A moment that gains under 0.01 eV is dropped. That form, and up to two within 0.2 eV of it, were then relaxed with their symmetry held in a large cell of 192 sites at the crystal's own lattice, which chose between them. The resistivity is that of a lone defect in the infinite metal, to all orders in the large cell's self-consistent potential (on 3×3×3 k-points), and is averaged over its equivalent sites and orientations. One at.% is one defect for each 100 of the crystal's atoms. At the Al site 2b, a separate search in that small cell began with the guest in holes beside the empty site, or in the place of an unlike neighbour that had moved onto it. A few of its lowest new ends were further starts, and were ranked in the large cell too. One is taken if it's lower by about 0.02 eV or more. PBEsol, RPBE and LAK take the same structure, scaled to their own volume of the crystal. It's the cold, dilute limit, with no phonons, clusters or Kondo effect, and with no spin–orbit coupling unless that is named.", "our tests": "In our r²SCAN tests on about ten symmetric defects in six good metals, a denser mesh or a smearing of 0.04 eV changed the resistivity by at most 2%, and a cell of half the size by at most 4% (or 5% for one very weak scatterer). On 28 impurities' places, about twice as many fresh starts of the same kinds found nothing lower by more than about 0.01 eV, but other kinds of start often did. The functionals' spread is no bound on the error. Every guest between the sites also had a separate search, which began with it in a host atom's place. That found a lower form for about one in twelve, all in compounds, and their records give that form or tell of it. About half of all the guests between the sites also had a wider search in VASP, which led to a form lower than ours for about 4% of them, so some of the rest probably have one too. Where H, B, C, N, O, F, P, S, Cl or Ar stands for a host atom, it was also searched from farther off that site. That found a lower form or pair at about one site in five, as their records say. Other guests had that search only in a few roomy hosts. About 600 of the searched sites also had a wider search in VASP, which led to a still lower form or pair at about 4% of them, so some of the rest probably have one too.", "lab check": "This method passed its lab check on elemental metals. The main method differed from the measured residual resistivities of 67 solutes and vacancies, in 12 elemental metals, by 30% on average, where our limit for passing is 35%. The 6 vacancies were off by a factor of 1.6 on average (5 too high), and the 12 solutes in cobalt by a factor of 1.6 on average (11 too low). The worst was a magnetic solute, too low by a factor of 4.9 in r²SCAN, but within a quarter in three other functionals. The main method differed from 6 less certain values, among them Ru's only two, by a factor of 2.3 on average. We found no measurement for Rh, Ir or a compound.", "host": {"formula": "Al3Ir", "structure": "space group P6_3/mmc", "space group": "P6_3/mmc (194)", "a, b and c in r²SCAN, Å": [4.272, 4.272, 7.746], "note": "In our separate runs, at a narrower smearing, this cold crystal has imaginary harmonic phonons in PBEsol and RPBE, though not in r²SCAN."}, "defects": [{"defect": "Cl between the sites", "no result": "Its relaxation in r²SCAN gave no usable structure. Even the large cell's outer half moved by 0.09 Å (rms), so either the host had distorted throughout, or the defect is too large for the cell."}, {"defect": "Cl bound to a vacancy on the Al site 2b", "the added resistivity in the dilute limit, in µΩ·cm per at.%, as a mean over directions": {"r²SCAN": 106.0, "PBEsol": 87.5, "RPBE": 88.1, "LAK": 108.0}, "the methods' range, as % of their mean": 21, "that resistivity along each axis, in r²SCAN": {"a": 116.0, "c": 86.8}, "that resistivity from the small cell, in r²SCAN": {"relaxed": 109.0, "with the host's atoms left on their sites": 91.5, "relaxed, with spin–orbit coupling": 117.0}, "the relaxed defect, in r²SCAN": {"nearest atoms' distances from it, Å (and those of their sites in the perfect crystal)": ["1 Al at 2.43 (2.64)", "3 Al at 2.47 (2.47)", "3 Al at 2.89 (2.80)", "3 Ir at 2.95 (2.76)"], "largest move of a host atom, Å": 0.21, "distance from the site's middle, Å": 1.23, "swelling of the crystal at a fixed number of sites, Å³, from the stress": 8.7}, "search": {"starts": 3, "of which ended in this form": 3}}, {"defect": "Cl bound to a vacancy on the Al site 4f", "the added resistivity in the dilute limit, in µΩ·cm per at.%, as a mean over directions": {"r²SCAN": 79.5, "PBEsol": 74.4, "RPBE": 75.1, "LAK": 76.8}, "the methods' range, as % of their mean": 7, "that resistivity along each axis, in r²SCAN": {"a": 73.3, "c": 91.7}, "that resistivity from the small cell, in r²SCAN": {"relaxed": 70.7, "with the host's atoms left on their sites": 59.4, "relaxed, with spin–orbit coupling": 78.1}, "the relaxed defect, in r²SCAN": {"nearest atoms' distances from it, Å (and those of their sites in the perfect crystal)": ["1 Al at 2.30 (1.71)", "1 Ir at 2.40 (2.06)", "1 Al at 2.41 (2.37)", "1 Al at 2.62 (2.65)", "1 Al at 2.80 (2.69)"], "largest move of a host atom, Å": 0.68, "distance from the site's middle, Å": 1.34, "swelling of the crystal at a fixed number of sites, Å³, from the stress": 10.6, "Bader charge, e": -0.96, "host atoms' median Bader charges, e": {"Ir": -5.9}}, "search": {"starts": 2, "of which ended in this form": 2}, "doubts": ["Some of these results are doubtful; see the notes after them."], "notes_on_the_results": {"doubts": ["A host atom has moved 0.68 Å from its site, so the name says only how the defect began, and the method is less reliable for it.", "Its r²SCAN energy of formation is about 0.6 eV lower than in the small cell, and so may not have converged.", "Even the large cell's outer half moves by 0.06 Å (rms), where under 0.01 is usual, so the defect's resistivity and energy may depend on the cell."]}}, {"defect": "Cl begun on the Ir site, with a host atom displaced", "the added resistivity in the dilute limit, in µΩ·cm per at.%, as a mean over directions": {"r²SCAN": 168.0, "PBEsol": 130.0, "RPBE": 133.0, "LAK": 165.0}, "the methods' range, as % of their mean": 26, "that resistivity along each axis, in r²SCAN": {"a": 162.0, "c": 179.0}, "that resistivity from the small cell, in r²SCAN": {"relaxed": 103.0, "with the host's atoms left on their sites": 110.0, "relaxed, with spin–orbit coupling": 117.0}, "the relaxed defect, in r²SCAN": {"nearest atoms' distances from it, Å (and those of their sites in the perfect crystal)": ["1 Al at 2.22 (1.81)", "1 Al at 2.30 (1.61)", "2 Al at 2.72 (2.47)"], "largest move of a host atom, Å": 1.13, "distance from the site's middle, Å": 1.28, "swelling of the crystal at a fixed number of sites, Å³, from the stress": 10.1}, "search": {"starts": 2, "of which ended in this form": 1, "next lowest ends, in r²SCAN": [{"eV higher, in the small cell": 0.48, "nearest atoms": {"Al": 3}, "shortest distance, Å": 2.12}]}, "doubts": ["Some of these results are doubtful; see the notes after them."], "notes_on_the_results": {"doubts": ["The small cell's value is 39% lower, so the large one's may not have converged.", "A host atom has moved 1.13 Å from its site, so the name says only how the defect began, and the method is less reliable for it.", "Even the large cell's outer half moves by 0.07 Å (rms), where under 0.01 is usual, so the defect's resistivity and energy may depend on the cell."]}}], "series": ["The resistivity of Cl in place of an atom in conductors for wiring", "The resistivity of foreign atoms on the Al site 2b of Al3Ir", "The resistivity of foreign atoms on the Al site 4f of Al3Ir", "The resistivity of foreign atoms on the Ir site of Al3Ir"], "structures, in r²SCAN": {"crystal": {"primitive vectors, Å": [[4.2717, 0.0, 0.0], [-2.1359, 3.6994, 0.0], [0.0, 0.0, 7.7458]], "atoms, Å": ["Al 0 0 1.9365", "Al 0 0 5.8094", "Al 0 2.4663 4.4909", "Al 2.1359 1.2331 0.618", "Al 2.1359 1.2331 3.2549", "Al 0 2.4663 7.1278", "Ir 0 2.4663 1.9365", "Ir 2.1359 1.2331 5.8094"], "supercell, in primitive vectors": [[2, 4, 0], [-4, -2, 0], [0, 0, 2]]}, "Cl bound to a vacancy on the Al site 2b": {"place in the crystal, Å": [0.0, 0.0, 1.936], "nearest atoms, from there": ["Cl 0 0 1.232", "Al -2.002 1.156 -1.28", "Al 2.002 1.156 -1.28", "Al 0 -2.312 -1.28", "Ir 2.302 -1.329 -0.051", "Ir 0 2.658 -0.051", "Ir -2.302 -1.329 -0.051", "Al -2.135 1.232 1.304", "Al 2.135 1.232 1.304", "Al 0 -2.465 1.304", "Al 2.155 -1.244 -2.565", "Al 0 2.488 -2.565", "Al -2.155 -1.244 -2.565", "Al 2.239 -1.293 2.531", "Al 0 2.585 2.531", "Al -2.239 -1.293 2.531", "Al 0 0 3.663", "Al 0 0 -3.832", "Al 2.179 3.698 -0.026", "Al 2.113 -3.736 -0.026", "Al -4.292 0.038 -0.026", "Al 4.292 0.038 -0.026", "Al -2.179 3.698 -0.026", "Al -2.113 -3.736 -0.026", "Ir -2.129 1.229 -3.885", "Ir 2.129 1.229 -3.885", "Ir 0 -2.459 -3.885"]}, "Cl bound to a vacancy on the Al site 4f": {"place in the crystal, Å": [0.0, 2.466, 4.491], "nearest atoms, from there": ["Cl 0.571 0.911 -0.801", "Al 0.026 -2.268 0.671", "Al 0.004 -0.114 2.39", "Al -1.974 -1.198 -1.182", "Al -2.04 1.23 1.258", "Al 2.055 1.224 1.329", "Al 2.148 -1.373 -1.172", "Ir -0.075 -0.149 -2.859", "Ir -2.23 -1.241 1.346", "Ir 2.273 -1.275 1.375", "Ir -0.021 2.685 1.506", "Al 0.01 3.111 -1.172", "Al 0.016 -2.538 -2.218", "Al -2.151 1.185 -2.596", "Al 2.105 1.219 -2.63", "Al -4.201 -0.048 -0.015", "Al 4.209 -0.035 0.018", "Al -2.163 -3.678 -0.04", "Al -2.204 3.696 0.087", "Al 2.18 -3.771 -0.002", "Al 2.219 3.753 0.082", "Al -0.032 2.342 -3.883", "Al -2.109 -1.179 3.857", "Al 2.052 -1.299 -3.853", "Al 2.117 -1.18 3.874", "Al 0.001 2.374 3.921", "Al -2.072 -1.336 -3.878"]}, "Cl begun on the Ir site, with a host atom displaced": {"place in the crystal, Å": [0.0, 2.466, 1.936], "nearest atoms, from there": ["Cl 0.576 -0.333 1.094", "Al -0.067 0.039 -2.038", "Al -1.973 1.139 0.079", "Al 2.092 1.187 -0.577", "Al 0.018 -2.405 -0.577", "Al -0.975 0.563 2.539", "Al -2.315 -1.239 -1.321", "Al -0.085 2.624 -1.321", "Al 2.248 -1.298 -1.452", "Al -2.416 -1.369 1.368", "Al -0.023 2.777 1.368", "Al 2.479 -1.431 1.422", "Ir 2.11 3.645 -0.014", "Ir -2.102 -3.65 -0.014", "Al 2.078 1.163 -3.514", "Al 0.032 -2.381 -3.514", "Ir 2.19 -3.669 0.01", "Ir 4.272 -0.063 0.01", "Ir -4.32 0.021 -0.016", "Ir -2.178 3.731 -0.016", "Al 2.074 1.152 3.763", "Al 0.039 -2.372 3.763", "Al -2.1 1.212 -3.782", "Ir -2.158 -1.212 3.905", "Ir -0.029 2.475 3.905", "Ir -2.203 -1.244 -3.908", "Ir -0.024 2.529 -3.908"]}}, "run_times": ["r²SCAN relaxation of the perfect crystal in our DFT code (8 atoms): 17 s on 8 vCPUs (Intel Xeon).", "r²SCAN relaxations from several starts, without symmetry, in our DFT code, 5 runs (64 to 65 atoms): 235 to 801 s each on 16 vCPUs (AMD EPYC, AMD EPYC 9755, Intel Xeon 6975P-C).", "r²SCAN search for lower electronic states in our DFT code, 4 runs (64 to 65 atoms): 273 to 1,090 s each on 16 vCPUs (AMD EPYC, AMD EPYC 9755, Intel Xeon 6975P-C).", "PBEsol stresses of the perfect crystal, for its volume, in our DFT code (8 atoms): 14 s on 8 vCPUs (AMD EPYC).", "PBEsol search for lower electronic states in our DFT code, 4 runs (64 to 65 atoms): 353 to 547 s each on 16 vCPUs (AMD EPYC 9755, Intel Xeon).", "RPBE stresses of the perfect crystal, for its volume, in our DFT code (8 atoms): 41 s on 8 vCPUs (Intel Xeon).", "RPBE search for lower electronic states in our DFT code, in which at least one calculation stopped for want of memory: 489 s on 16 vCPUs (AMD EPYC 9755).", "RPBE search for lower electronic states in our DFT code (65 atoms): 22 s on one H100.", "r²SCAN relaxation in our DFT code, 5 runs (192 to 193 atoms): 830 to 3,511 s each on 16 vCPUs (AMD EPYC 9R45, Intel Xeon).", "r²SCAN residual resistivity in our DFT code, 11 runs (64 to 193 atoms): 219 to 1,253 s each on 16 vCPUs (AMD EPYC, AMD EPYC 9755, AMD EPYC 9R45, Intel Xeon, Intel Xeon 6975P-C).", "PBEsol residual resistivity in our DFT code, 4 runs (192 to 193 atoms): 403 to 936 s each on 16 vCPUs (AMD EPYC 9755, Intel Xeon).", "RPBE residual resistivity in our DFT code, in which at least one calculation stopped for want of memory: 853 s on 16 vCPUs (Intel Xeon).", "RPBE residual resistivity in our DFT code (193 atoms): 30 s on one H100.", "LAK stresses of the perfect crystal, for its volume, in our DFT code (8 atoms): 46 s on 8 vCPUs (AMD EPYC).", "LAK residual resistivity in our DFT code, 3 runs (192 to 193 atoms): 223 to 922 s each on 16 vCPUs (AMD EPYC, AMD EPYC 9755, Intel Xeon Platinum 8488C).", "r²SCAN+SOC residual resistivity in our DFT code, in which at least one calculation stopped for want of memory, 4 runs: 2 to 368 s each on 16 vCPUs (AMD EPYC, AMD EPYC 9755, AMD EPYC 9R45, Intel Xeon).", "r²SCAN+SOC residual resistivity in our DFT code, 4 runs (64 to 65 atoms): 41 to 58 s each on one H100.", "r²SCAN single point on the perfect supercell in our DFT code, 2 runs (64 to 192 atoms): 21 to 31 s each on 16 vCPUs (AMD EPYC).", "PBEsol single point on the perfect supercell in our DFT code (192 atoms): 37 s on 16 vCPUs (AMD EPYC).", "RPBE single point on the perfect supercell in our DFT code (192 atoms): 35 s on 16 vCPUs (AMD EPYC).", "r²SCAN stresses of the perfect crystal, for its volume, in our DFT code (8 atoms): 36 s on 8 vCPUs (AMD EPYC).", "RPBE search for lower electronic states in our DFT code, 3 runs (64 atoms): 281 to 689 s each on 16 vCPUs (AMD EPYC 9755, AMD EPYC 9R45, Intel Xeon).", "RPBE residual resistivity in our DFT code, 3 runs (192 atoms): 263 to 727 s each on 16 vCPUs (AMD EPYC, AMD EPYC 9755, Intel Xeon 6975P-C).", "LAK residual resistivity in our DFT code, in which at least one calculation stopped for want of memory: 760 s on 16 vCPUs (AMD EPYC 9755).", "LAK residual resistivity in our DFT code (192 atoms): 220 s on 32 vCPUs (AMD EPYC)."]}